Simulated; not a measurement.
{"formula": "Ba3IrN3", "space_group": "P6_3/m", "property": "a calculation that gave no result", "of": {"calculation": "magnetocrystalline anisotropy", "settings": {"functional": "r2SCAN", "self-consistent": false}}, "method": {"name": "magnetocrystalline anisotropy, for the crystal as relaxed in r²SCAN", "program": "dft"}, "notes": ["The remaining notes are on the crystal's structure and ground state.", "r²SCAN can give a metal moments that are too large, or that the real one lacks, and can choose the wrong order."], "structure": {"cell": {"a": 8.127, "c": 5.585}, "sites": [["Ba", "6h", 0.3634, 0.1007, 0.25], ["Ir", "2c", "1/3", "2/3", 0.25], ["N", "6h", 0.1134, 0.6849, 0.25]], "relaxed_in": "r²SCAN", "starting_structure": "a calculated one from the Materials Project"}, "ground_state": {"method": "r²SCAN", "program": "dft", "energy_above_hull_meV_per_atom": 52, "magnetic_order": "antiferromagnetic"}, "notes_on_the_results": {"notes": ["The anisotropy is not settled, since the spins' response to spin–orbit coupling could not be solved."]}, "run_times": {"this_calculation": ["r²SCAN single point with force-theorem magnetic anisotropy, stopped by an error (14 atoms, 175 k-points, spin-polarised): 75 s on 16 vCPUs (AMD EPYC)."]}}